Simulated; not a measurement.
{"formula": "PbNiF6", "space_group": "R-3", "property": "relaxed structure and formation energy", "method": {"name": "r²SCAN+U (U = 2.4 eV on Ni)", "program": "dft", "known_error": "On oxides and halides with a U in our tests, it missed measured formation enthalpies by 0.03 eV per atom and volumes by 1% on average. Its competing phases and elements may have used any of our builds. Put on one zero, their energies agreed within 0.13 meV per atom in nine of ten, but about one magnetic run in fifty ended in another state."}, "notes": ["A learned potential took the relaxation's first steps, and DFT finished it. No distortion of lower symmetry was looked for, except any that an order of spins or orbitals brings, so the crystal may be unstable against one.", "The values with spin–orbit coupling rest on a further run, with no atom moved and the spins started along c. All the others leave it out. In our tests on four compounds of Pb, formation energies lay 0.12 eV per atom below measured enthalpies on average without the coupling, and 0.03 below with it.", "The hull is built from a list of measured and predicted phases of these elements, in the same method. Most of those were relaxed by a learned potential and then loosely by DFT, which in a few left the potential's cell as it was.", "The energies of the metals with a U, and of O₂, F₂ and Cl₂, each have a shift that is fitted to measured formation enthalpies.", "In our tests on fluorides of Cr and Co, the method favoured the metal's higher valence by about 0.2 eV per metal atom, which bears on the energy above the hull.", "The formation energy is relative to fcc Pb, Ni's fitted energy and F₂'s fitted energy.", "Its gap is called direct or indirect in the zone of the magnetic cell, which is twice as large as the crystal's primitive cell and folds its bands.", "In our tests on five chlorides and bromides, the gap in r²SCAN with a U was up to 1.5 eV too narrow. We have tested no fluoride, whose gap may be several eV too narrow.", "r²SCAN+U can choose the wrong magnetic order, or give one to a crystal that really has none."], "structure": {"cell": {"a": 5.115, "c": 14.218}, "sites": [["Pb", "3a", 0, 0, 0], ["Ni", "3b", 0, 0, 0.5], ["F", "18f", 0.0096, 0.3573, 0.2485]], "relaxed_in": "r²SCAN+U (U = 2.4 eV on Ni)", "before_relaxation": {"source": "a measured one from the Crystallography Open Database", "space_group": "R-3", "cell": {"a": 5.21, "c": 14}, "sites": [["Pb", "3a", 0, 0, 0], ["Ni", "3b", 0, 0, 0.5], ["F", "18f", 0.0143, 0.3657, 0.2467]]}}, "values": {"formation_energy_eV_per_atom": -2.189, "energy_above_hull_meV_per_atom": 0, "band_gap_eV": 2.29, "gap_is_direct": true, "least_direct_gap_eV": 2.29, "density_g_per_cm3": 5.87, "volume_Å3_per_atom": 13.42, "magnetic_order": "antiferromagnetic", "kind_of_order_is_decided_in_this_method": true, "net_moment_μB_per_formula_unit": 0.0, "formation_energy_with_spin_orbit_eV_per_atom": -2.151, "band_gap_with_spin_orbit_eV": 2.29, "dimensions_of_bonding": 3, "is_polar": false, "nearest_neighbours_Å": {"Ni–F": 1.99, "Pb–F": 2.08}, "neighbours": {"Pb": "6 F at 2.08 Å [PbF₆ octahedron]", "Ni": "6 F at 1.99 Å [NiF₆ octahedron]", "F": "1 Ni at 1.99 Å and 1 Pb at 2.08 Å (Ni–F–Pb 137°)"}, "shortest_distances_of_other_pairs_Å": {"Pb–Ni": 3.79}, "lowest_mixture_of_other_formulas": [{"formula": "PbF4", "space_group": "I4_1/amd", "share_of_atoms": 0.625, "formation_energy_eV_per_atom": -2.075, "structure_is_from": "OQMD"}, {"formula": "NiF2", "space_group": "P4_2/mnm", "share_of_atoms": 0.375, "formation_energy_eV_per_atom": -2.309, "structure_is_from": "the Materials Project"}], "energy_above_that_mixture_meV_per_atom": -26}, "measured": ["Measured at an unlisted temperature: a = 5.210 Å and c = 14.000 Å (Homann and Hoppe, Zeitschrift für anorganische und allgemeine Chemie 368, 271, 1969; COD 1527520). The relaxed volume is 2.1% smaller. In the measured cell, the relaxed fractional coordinates put every atom within 0.05 Å of its measured place.", "Measured: volume 13.71 Å³/atom (diffraction)."], "notes_on_the_results": {"notes": ["Through its 6 F, Pb shares corners with 6 Ni. Through its 6 F, Ni shares corners with 6 Pb.", "The PbF₄ in the mixture lies 20 meV per atom below a measured form, which is in space group I4/mmm (COD 1528583).", "Learned potentials relaxed some other structures of this formula and put them higher, and DFT didn't calculate them. The nearest is in space group R-3m, and is estimated to lie about 100 meV per atom higher.", "The relaxed crystal is itself among the listed phases, one from the Materials Project, and the Materials Project or the COD lists a sample in its space group.", "Occupations of the d shells' natural orbitals, out of 1 for each spin, with U = 2.4 eV on Ni: Ni, majority 1.00 × 3, 0.99 × 2 and minority 1.00 × 3, 0.10 × 2."]}, "run_times": {"relaxation_and_ground_state": ["r²SCAN+U single point, 7 runs: from 5 s (8 atoms, 98 k-points, light settings) to 15 s (8 atoms, 432 k-points, spin-polarised) on 4 vCPUs (AMD EPYC), summing to 55 s.", "r²SCAN+U single point, 3 runs (16 atoms, spin-polarised): from 6 s (64 k-points, light settings) to 17 s (216 k-points) on 16 vCPUs (AMD EPYC), summing to 30 s.", "r²SCAN+U relaxation (8 atoms, 98 k-points, spin-polarised, 7 steps): 17 s on 4 vCPUs (AMD EPYC).", "r²SCAN+U single point with band energies, 3 runs (16 atoms, spin-polarised): from 8 s (32 k-points, bands at 12 k-points) to 33 s (216 k-points, bands at 132 k-points) on 16 vCPUs (AMD EPYC), summing to 59 s.", "r²SCAN+U+SOC single point with band energies (16 atoms, 32 k-points, bands at 12 k-points): 61 s on 16 vCPUs (AMD EPYC).", "Together these used 45 vCPU-minutes."]}}